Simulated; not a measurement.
{"formula": "Ti2NbSi", "space_group": "Cmcm", "property": "Bader charges", "method": {"name": "r²SCAN, with Bader's analysis of the density", "program": "our DFT code", "known_error": "In our tests on over 100 crystals, our DFT code's and VASP's mean charges of an element differed by 0.01 e in the median, and by about 0.3 e at most, in perchlorates, where our DFT code's match a calculation with all the electrons."}, "notes": ["A Bader charge is not an oxidation state: in a salt it's usually smaller, and in an alloy it also counts how the atoms share the space.", "Our own script averages the atoms' charges, and gives any maximum of the density on a bond between two like atoms of a non-metal or metalloid to those atoms.", "Electrons between the atoms, as in an electride, count as an atom's unless the density has a maximum there."], "values": {"mean_charges_e": {"Ti": 0.94, "Nb": 0.08, "Si": -1.96}, "mean_basin_volumes_Å3": {"Ti": 12.1, "Nb": 19.9, "Si": 21.1}}, "structure": {"cell": {"a": 3.443, "b": 9.725, "c": 7.793}, "sites": [["Ti", "8f", 0, 0.1356, 0.0404], ["Nb", "4c", 0, 0.4427, 0.25], ["Si", "4c", 0, 0.7327, 0.25]], "relaxed_in": "r²SCAN", "starting_structure": "a calculated one from the Alexandria database"}, "ground_state": {"method": "r²SCAN", "program": "our DFT code", "energy_above_hull_meV_per_atom": 26, "magnetic_order": "none"}, "run_times": {"this_property": ["Our DFT code, r²SCAN single point with Bader charges (8 atoms, 750 k-points): 31 s on 4 vCPUs (AMD EPYC)."]}}